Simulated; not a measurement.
{"formula": "SrBiCoRuO6", "space_group": "Pc", "property": "Mössbauer parameters", "of": {"nucleus": "99Ru"}, "method": {"name": "r²SCAN", "program": "dft", "known_error": "In our tests its isomer shifts missed 11 measured ones by 0.06 mm/s on average, of a range of 1.9."}, "notes": ["The parameters are for atoms at rest. Velocities are for the γ ray of 89.4 keV. They are calculated without the U, on the structure and in the magnetic order that r²SCAN+U gave. The coupling is eQVzz, for the excited level's tabulated quadrupole moment Q of +231 mb (Stone, IAEA, INDC(NDS)-0833, 2021).", "The hyperfine field rests on the calculated magnetic order, leaves out its orbital and dipolar parts, which can be as large, and isn't given as a value. In our tests on two oxides, with parallel spins, it was 0.9 and 2.9 times the measured one.", "The isomer shift is against Ru metal, from the density at the nucleus by a straight line that is fitted to the measured shifts of 11 sites. Four of those are complex ions, which we calculated in salts of our own choice. We haven't compared this nucleus's calculated couplings with measured ones.", "Spin–orbit coupling is left out, which can move the gradients at and beside Bi. In our tests it moved some heavy elements' by next to nothing, and Bi's in Bi₂Se₃ by over half.", "The gradients are those of the magnetic state, whose order, uneven filling of the orbitals or slight distortion can give a site a gradient or an asymmetry that the structure's symmetry forbids.", "The gradient at Ru depends on how its open d shell is filled, which spin–orbit coupling, left out here, can change. In our tests on four salts of Fe with nearly degenerate d orbitals, the splittings were mostly 1.6 to 3 times too large.", "Where the asymmetry is near 1, the signs and Vzz's axis say little.", "The remaining notes are on the crystal's structure and ground state.", "The magnetic orders were compared without spin–orbit coupling, which is strong on Ru, and can change which is lowest.", "r²SCAN+U can choose the wrong magnetic order, or give one to a crystal that really has none."], "caution": "The crystal's structure or ground state is in some doubt; see the notes after the results.", "values": {"sites": {"Ru": {"isomer_shift_mm_per_s": -0.03, "quadrupole_coupling_mm_per_s": 0.09, "Vzz_1e21_V_per_m2": 1.19, "asymmetry": 0.92, "Vzz_axis": "at 88° to its shortest bond (to O)", "contact_hyperfine_field_T": null}}}, "structure": {"cell": {"a": 5.672, "b": 5.564, "c": 9.691, "beta": 125.78}, "sites": [["Sr", "2a", 0, 0.2363, 0], ["Bi", "2a", 0.484, 0.2022, 0.4968], ["Co", "2a", 0.7478, 0.2644, 0.2493], ["Ru", "2a", 0.2445, 0.2584, 0.7467], ["O", "2a", 0.0314, 0.4689, 0.7906], ["O", "2a", 0.074, 0.0316, 0.2872], ["O", "2a", 0.4375, 0.4849, 0.2229], ["O", "2a", 0.4717, 0.0332, 0.7007], ["O", "2a", 0.559, 0.1964, 0.9913], ["O", "2a", 0.9258, 0.2382, 0.5075]], "relaxed_in": "r²SCAN+U (U = 2.3 eV on Co)", "starting_structure": "a calculated one from the Materials Project"}, "ground_state": {"method": "r²SCAN+U", "program": "dft", "energy_above_hull_meV_per_atom": 10, "magnetic_order": "antiferromagnetic"}, "notes_on_the_results": {"notes": ["At Ru the calculation gives a contact hyperfine field of size 42.1 T.", "By Löwdin's projections, Ru's d orbitals hold 6.04 electrons, and dxy + dx²−y² − (dxz + dyz)/2 − dz² is 0.00, with z along the axis of Vzz. These counts move charge from anions to cations, so they compare only between sites with like neighbours, and to about 0.03 electron. A positive imbalance makes Vzz more positive, but uneven p orbitals, which aren't counted, often outweigh it.", "The remaining notes are on the crystal's structure and ground state.", "The crystal's relaxation moved far from the starting structure.", "The electrons with a U may settle in several states, and this is the lowest that a search found in this cell.", "The crystal has moments on Ru, which has no U, and in our tests on such compounds the gap in r²SCAN+U was typically a third of HSE06's."]}, "run_times": {"this_property": ["r²SCAN single point, 3 runs (20 atoms, spin-polarised): from 53 s (36 k-points) to 2.8 min (150 k-points) on 16 vCPUs (AMD EPYC), summing to 6.0 min.", "r²SCAN single point with electric field gradients (20 atoms, 150 k-points, spin-polarised): 2.3 min on 16 vCPUs (AMD EPYC).", "Together these used 2.2 vCPU-hours."]}}